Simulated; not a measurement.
{"formula": "KCu4As2", "space_group": "R-3m", "property": "electric field gradients and quadrupole couplings", "method": {"name": "r²SCAN", "program": "dft", "known_error": "In our tests on 74 crystals, 83 quadrupole couplings of various elements lay typically 10% from the measured ones, and within 25% four times in five, though small ones can be far off."}, "notes": ["The gradients are for atoms at rest. Vzz is the tensor's principal value of largest size. A coupling is the size of eQVzz/h, for the isotope's tabulated quadrupole moment Q (Stone, IAEA, INDC(NDS)-0833, 2021). A site's number counts its element's sites in the structure's order."], "caution": "Some of these results are doubtful; see the notes after them.", "values": {"sites": {"K": {"Vzz_1e21_V_per_m2": -1.67, "asymmetry": 0.0, "isotope": "39K", "quadrupole_coupling_size_MHz": 2.44, "highest_NQR_line_MHz": 1.22}, "Cu1": {"Vzz_1e21_V_per_m2": -0.69, "asymmetry": 0.0, "Vzz_axis": "along c (towards a neighbouring As)", "isotope": "63Cu", "quadrupole_coupling_size_MHz": 3.67, "highest_NQR_line_MHz": 1.84}, "Cu2": {"Vzz_1e21_V_per_m2": 2.73, "asymmetry": 0.0, "Vzz_axis": "along c", "isotope": "63Cu", "quadrupole_coupling_size_MHz": 14.5, "highest_NQR_line_MHz": 7.27}, "As": {"Vzz_1e21_V_per_m2": -5.28, "asymmetry": 0.0, "isotope": "75As", "quadrupole_coupling_size_MHz": 39.7, "highest_NQR_line_MHz": 19.9}}}, "structure": {"cell": {"a": 4.086, "c": 25.89}, "sites": [["K", "3a", 0, 0, 0], ["Cu", "6c", 0, 0, 0.1455], ["Cu", "6c", 0, 0, 0.4467], ["As", "6c", 0, 0, 0.2409]], "relaxed_in": "r²SCAN", "starting_structure": "a calculated one from the Materials Project"}, "ground_state": {"method": "r²SCAN", "program": "dft", "energy_above_hull_meV_per_atom": 0, "magnetic_order": "none"}, "notes_on_the_results": {"notes": ["By Löwdin's projections, Cu1's d orbitals hold 9.79 electrons, and dxy + dx²−y² − (dxz + dyz)/2 − dz² is +0.01, with z along the axis of Vzz; Cu2's d orbitals hold 9.76 electrons, and dxy + dx²−y² − (dxz + dyz)/2 − dz² is −0.09, with z along the axis of Vzz. These counts move charge from anions to cations, so they compare only between sites with like neighbours, and to about 0.03 electron. A positive imbalance makes Vzz more positive, but uneven p orbitals, which aren't counted, often outweigh it.", "At K and As, a coarser mesh of k-points may change the gradient by up to a quarter, or by 0.04 × 10²¹ V/m² where it is small."]}, "run_times": {"this_property": ["r²SCAN single point with electric field gradients (7 atoms, 3,200 k-points): 9 s on 16 vCPUs (AMD EPYC).", "r²SCAN single point with electric field gradients (7 atoms, 1,728 k-points): 24 s on 4 vCPUs (AMD EPYC).", "r²SCAN single point (7 atoms, 722 k-points): 14 s on 4 vCPUs (AMD EPYC).", "Together these used 4.9 vCPU-minutes."]}}